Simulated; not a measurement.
{"step": "CH3CC* → CH2CC* + H*", "face": "W(110)", "about": "Part of a network of reactions for the thermal atomic layer deposition of W on itself. The slab was cut from the crystal at rev-vdW-DF2's lattice (a = 3.172 Å), and is 6.7 Å thick, with its lowest 50% of atoms held. In rev-vdW-DF2's tests of this slab with Cl, CO and an adatom, a finer k-mesh than the energies' moved an energy of adsorption by up to 0.04 eV (2.1%), a wider cell (where the site was the same) by 0.010 eV (0.5%), and more held layers by 0.02 eV (0.8%), where the percentages are of those energies' mean size.", "method": "Plane-wave PAW DFT in our DFT code. rev-vdW-DF2 made the structures and vibrations, from starts that learned potentials proposed, and r²SCAN+rVV10, optB88-vdW and RPBE are single points on those structures. optB88-vdW is close kin to rev-vdW-DF2, so their agreement shows little, and RPBE has no dispersion, so it binds large fragments too weakly. A star marks what is adsorbed. Each fragment is alone in its cell on a clean face, where a film that grows is crowded and rough. Energies are electronic, with no zero-point energy unless they say so. The slab is W64, with its lowest 32 atoms held, in a cell of 1.14 nm² by 22.5 Å, with a dipole correction. Its k-mesh is 3×3 for structures and 3×3 for energies, which are extrapolated from a Gaussian smearing of 0.2 eV. Each energy had a search for lower electronic states. rev-vdW-DF2's also tested for a magnet, and the other methods have spin only where it found one. Wavenumbers are with the slab held still, so by the reduced mass the stretch of a bond to one of its atoms is too low, by up to about half where that atom is much the lighter. Reactants and products are each at their lowest found, and apart, from runs that aren't among those timed here. Atoms count as bonded within 1.22 times the sum of their covalent radii plus 0.1 Å, and hollows of different stacking aren't told apart.", "search": "The learned potential PET-MAD began 18 scans and 40 guesses with the bonds half made, and refined the lowest, which it also tried at 24 other places. Another learned potential climbed from 32 copies of the lowest tops. DFT tried 1 of the lowest paths, and a lower one may exist. Moves between sites and conformers are taken to be faster than the step. One calculator jumped between all these structures, which is the likely cause of any warning on its trajectory's energy.", "known_errors": ["Against 15 barriers of small molecules on Ru, Rh, Ir and NiAl, derived from measurements (three are those of functionals that match molecular beams, one of them RPBE), the mean absolute error was 0.41 eV (46% of the mean size) in rev-vdW-DF2, 0.50 (55%) in r²SCAN+rVV10, 0.35 (39%) in optB88-vdW and 0.16 (18%) in RPBE. On average rev-vdW-DF2 put the 7 from the gas 0.56 eV (77%) too low, the 5 splittings on the surface 0.29 eV (31%) too low and the 3 recombinations 0.28 eV (22%) too high. In rev-vdW-DF2, 29 differences between them of over 0.2 eV (0.87 on average) were 58% off, and 86% had the right sign. So rev-vdW-DF2 missed our pass mark (0.2 eV and 25%, with differences under 50% off and 85% right in sign). RPBE met it. Trends between faces are barely tested. No measured case had a halogen, a precursor or a large ligand, or was on Mo or a silicide.", "A random 162 steps were searched again on PET-MAD alone, about three times as hard and from another seed. In rev-vdW-DF2 its top was over 0.1 eV lower (about 14% of a typical barrier) in 24, and that much higher in 11. Only 10 of the lower ones were converged saddles that lead to the products, and those were at most 0.5 eV lower.", "As a test of the program alone, VASP made r²SCAN+rVV10 single points on the same structures for 1099 steps of smaller fragments without spin. Its barriers differed from our DFT code's by a mean 0.004 eV (0.6% of their mean size), and by at most 0.03."], "outcome": "The top is a saddle that was converged on DFT's forces, with a negative curvature along its mode. DFT relaxations from its two sides gave the structures before and after it. Those could stop at 0.05 eV/Å, so either may be a shelf and no true minimum.", "top_above_the_reactants_eV": {"rev-vdW-DF2": 0.71, "r²SCAN+rVV10": 0.73, "optB88-vdW": 0.8, "RPBE": 0.84, "range": "0.13 eV, 17% of their mean size (0.09 eV without RPBE)"}, "reaction_energy_eV": {"rev-vdW-DF2": 0.13, "r²SCAN+rVV10": 0.05, "optB88-vdW": 0.18, "RPBE": 0.23, "range": "0.18 eV, 122% of their mean size (0.13 eV without RPBE)", "signs": "agree"}, "rates": {"about": "By transition-state theory, at kT/h over the highest in free energy of the top and the two sides, with no tunnelling, diffusion or count of equivalent paths. Where two fragments meet, a constant is per site, and is to be multiplied by both coverages. The adsorbate's atoms vibrate harmonically on a rigid slab, with imaginary modes and those under 50 cm⁻¹ raised to that, which understates the entropy of what is loosely bound.", "°C": [200, 300, 400], "forward": {"rev-vdW-DF2_zero_point_change_to_the_top_eV": -0.16, "rev-vdW-DF2_prefactor_over_the_top_at_300_°C_per_s": "3.7e+12", "log10_rate_constant_per_s": {"rev-vdW-DF2": [6.6, 7.7, 8.5], "r²SCAN+rVV10": [6.4, 7.6, 8.3], "optB88-vdW": [5.7, 6.9, 7.8], "RPBE": [5.2, 6.6, 7.5], "range": [1.4, 1.1, 1.0], "range_without_RPBE": [0.9, 0.8, 0.7]}}, "backward": {"rev-vdW-DF2_zero_point_change_to_the_top_eV": -0.01, "rev-vdW-DF2_prefactor_over_the_top_at_300_°C_per_s": "9.1e+12", "log10_rate_constant_per_s": {"rev-vdW-DF2": [6.7, 7.9, 8.7], "r²SCAN+rVV10": [5.8, 7.1, 8.0], "optB88-vdW": [6.4, 7.6, 8.4], "RPBE": [6.5, 7.6, 8.5], "range": [0.9, 0.8, 0.7], "range_without_RPBE": [0.9, 0.8, 0.7]}}}, "in_rev-vdW-DF2": {"apart": {"CH3CC*": "C to 3 W (×2)", "CH2CC*": "C to 3 W (×2); C to 1 W", "H*": "H to 3 W"}, "along_the_path": {"before": {"eV_against_the_top_on_the_structures_mesh": -0.72, "parting_C3–H4_Å": 1.1, "bonded": "C to 3 W (×2)"}, "top": {"eV_against_the_top_on_the_structures_mesh": 0.0, "parting_C3–H4_Å": 1.62, "bonded": "C to 3 W (×2); C to 1 W; H to 1 W"}, "after": {"eV_against_the_top_on_the_structures_mesh": -0.51, "parting_C3–H4_Å": 2.52, "bonded": "C to 3 W (×2); C to 1 W; H to 3 W"}}, "at_the_top": {"bonds_to_the_slab_Å": {"C1–W(s)": [2.02, 2.22, 2.23], "C2–W(s)": [2.17, 2.29, 2.37], "C3–W(s)": [2.38], "H4–W(s)": [1.83]}, "own_bonds_Å": {"C1–C2": 1.4, "C2–C3": 1.44, "C3–H5": 1.09, "C3–H6": 1.1}, "bader_charge_e": -1.54, "bader_charges_e": {"C1": -0.81, "C2": -0.59, "C3": -0.09, "H4": -0.17, "H5": 0.06, "H6": 0.06}, "work_function_eV": {"clean": 5.02, "with_it": 4.7}, "d_band_centre_of_the_bonded_atoms_when_clean_eV": 0.0, "largest_move_of_a_slab_atom_Å": 0.12, "wavenumbers_cm-1": "1013i 178 247 313 382 405 417 445 635 814 914 1003 1028 1392 1412 1707 2988 3072", "structure_Å": "C1 0.00 0.00 1.36; C2 1.17 -0.75 1.54; C3 2.02 -1.50 2.43; H4 2.83 -2.65 1.63; H5 2.83 -0.97 2.94; H6 1.55 -2.28 3.03; W(s) -0.35 -1.73 0.01; W(s) -1.28 0.93 0.10; W(s) 1.53 0.92 0.02; W(s) 2.45 -1.74 0.09"}}, "run_times": ["a search for a fragment's poses with the learned potential PET-MAD (70 atoms): 277 s on 16 vCPUs (AMD EPYC).", "a search for a step's saddles with the learned potential PET-MAD (70 atoms): 258 s on 16 vCPUs (AMD EPYC).", "rev-vdW-DF2 search for a saddle and its ends in our DFT code, with the learned potential PET-MAD choosing the steps (70 atoms): 1,952 s on 16 vCPUs (Intel Xeon).", "rev-vdW-DF2 relaxation of a slab in our DFT code (64 atoms): 78 s on 16 vCPUs (Intel Xeon).", "rev-vdW-DF2 single point on a slab in our DFT code, with a search for lower electronic states, 3 runs (64 to 70 atoms): 35 to 337 s each on 16 vCPUs (AMD EPYC).", "r²SCAN+rVV10 single point on a slab in our DFT code, with a search for lower electronic states, 2 runs (64 to 70 atoms): 138 to 196 s each on 16 vCPUs (AMD EPYC, Intel Xeon).", "optB88-vdW single point on a slab in our DFT code, with a search for lower electronic states, 2 runs (64 to 70 atoms): 51 to 75 s each on 16 vCPUs (AMD EPYC).", "RPBE single point on a slab in our DFT code, with a search for lower electronic states, 2 runs (64 to 70 atoms): 36 to 60 s each on 16 vCPUs (AMD EPYC).", "searches for saddles and their ends with a learned potential, and not DFT (70 atoms): 20 s on one shared H100.", "rev-vdW-DF2 force constants of an adsorbate by finite differences in our DFT code (70 atoms): 1,039 s on 16 vCPUs (AMD EPYC)."]}